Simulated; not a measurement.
{"formula": "Ag2NiGaF7", "space_group": "Imma", "property": "refractive index and optical absorption", "method": {"name": "r²SCAN+U by independent particles, moved to HSE06's gap, without excitons, local fields, phonons or spin–orbit coupling", "program": "dft", "known_error": "We have no test on magnets, and in our tests on 54 other crystals with direct gaps over 1.2 eV, it missed the refractive index measured below the gap by 3% on average."}, "notes": ["In a magnet one shift for all transitions is crude, and those within an ion's own shell, which colour many such crystals, are missing.", "The onsets share the error of HSE06's gap. In our tests on 44 magnetic insulators of 3d metals, HSE06 missed the measured gap, mostly an edge of absorption, by 0.7 eV on average, and was usually too wide.", "The remaining notes are on the crystal's structure and ground state.", "In our tests on five chlorides and bromides, the gap in r²SCAN with a U was up to 1.5 eV too narrow. We have tested no fluoride, whose gap may be several eV too narrow.", "r²SCAN+U can choose the wrong magnetic order, or give one to a crystal that really has none."], "structure": {"cell": {"a": 7.264, "b": 10.22, "c": 7.688}, "sites": [["Ag", "4a", 0, 0, 0], ["Ag", "4c", 0.25, 0.25, 0.25], ["Ni", "4d", 0.25, 0.25, 0.75], ["Ga", "4b", 0, 0, 0.5], ["F", "4e", 0, 0.25, 0.8532], ["F", "8h", 0, 0.0906, 0.2832], ["F", "16j", 0.1892, 0.114, 0.5715]], "relaxed_in": "r²SCAN+U (U = 2.4 eV on Ni)", "starting_structure": "a calculated one from the Materials Cloud three-dimensional crystals database, as copied in the data set Massive Atomic Diversity"}, "values": {"refractive_index_at_long_wavelengths": 1.58, "electronic_permittivity": 2.5, "refractive_index_at_589_nm": 1.59, "refractive_index_at_589_nm_by_polarisation": {"along a": 1.6, "along b": 1.59, "along c": 1.59}, "birefringence_at_long_wavelengths": 0.004, "birefringence_at_589_nm": 0.004, "abbe_number": 59, "onset_of_direct_absorption_at_1_per_μm_eV": 4.72, "onset_above_band_gap_eV": 1.07, "onset_of_direct_absorption_at_10_per_μm_eV": 6.95, "direct_absorption_at_589_nm_per_μm": 0, "efficiency_of_an_ideal_solar_cell_0.5_μm_thick_by_direct_absorption_percent": 0.0}, "ground_state": {"method": "r²SCAN+U", "program": "dft", "energy_above_hull_meV_per_atom": 2, "magnetic_order": "antiferromagnetic"}, "notes_on_the_results": {"notes": ["Every transition is moved up by 1.57 eV, which makes the least direct gap 3.67 eV, as in HSE06. The band gap in HSE06 is 3.65 eV, and without phonons nothing is absorbed between the two.", "The transition across r²SCAN+U's least direct gap, at Γ, is forbidden or nearly so: its Kane energy 2|p|²/m is under 0.01 eV. No transition at that point up to 3.0 eV higher has a mean Kane energy of 1 eV.", "Direct absorption that is under 1 per μm, but can still matter in a thick piece, begins at the least direct gap of 3.67 eV.", "Some polarisation reaches 1 per μm at 4.68 eV, and at 4.81 eV all of them do, a spread of 0.13 eV. By axis, it is first reached at 4.81 eV along a, 4.69 eV along b and 4.68 eV along c.", "Up to 11 eV, the mean ε₂, smoothed, has peaks of 1.5 at 9.3 eV and 1.8 at 10.7 eV."]}, "run_times": {"this_property": ["HSE06 single point with band energies (22 atoms, 3×3×3 k-mesh, bands at 2 k-points, spin-polarised): 59 s on 16 vCPUs (AMD EPYC).", "r²SCAN+U single point with independent-particle optics, 2 runs (22 atoms, 5×5×5 k-mesh, spin-polarised): 35 s (1 k-point for the optics, 41 empty bands) and 12 min (73 empty bands) on 16 vCPUs (AMD EPYC).", "Together these used 3.6 vCPU-hours."]}}